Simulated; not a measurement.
{"formula": "C10H13NO6", "space_group": "P1", "property": "orbital make-up of the electronic states", "method": {"name": "r²SCAN+rVV10, with Löwdin's projections of the states", "program": "our DFT code", "known_error": "In our tests on 61 crystals, our DFT code and VASP agreed within 0.05 eV on a centre and 1 point on a share nine times in ten, but another choice of orbitals often changes a share by 10 to 60% of itself, and typically moves a centre by 0.1 eV, or by 0.3 for an early metal's d and 0.7 for a metal's p."}, "notes": ["Our DFT code projects the states on free atoms' orbitals, made orthogonal by Löwdin's method, and our own script averages over energy, so counts and shares are approximate.", "A shell's centre is the mean energy of the middle 80% of its filled states, over all its element's atoms, and its marks are the means around their 10% and 90% points. Its count includes its share of the bonds, so a formally empty shell has one too.", "What a shell has below the lowest energy that is counted, as in the 2s bands of N, O and F, is left out, so its count can be short.", "Energies are from the valence-band top, and states are counted down to −12 eV. A shell may have gaps between its marks, so its centre is a mean and needn't be a level. Weight in a distant band can pull a mark far out, and the centre too.", "The shares of the highest filled and the lowest empty state are means over any states that are degenerate with them. Those within 0.3 eV can differ, since a flatter band nearby can outweigh that state.", "The rest of the states lies in shells that aren't named, such as most elements' outer s, or in no orbital, as between the atoms.", "The remaining notes are on the crystal's structure and ground state.", "In a crystal of molecules, the gap in r²SCAN+rVV10 was typically 35 to 45% narrower than by G₀W₀ in our tests."], "structure": {"cell": {"a": 5.978, "b": 7.421, "c": 12.704, "alpha": 88.01, "beta": 77.56, "gamma": 70.21}, "sites": [["C", "1a", 0, 0, 0], ["C", "1a", 0.0026, 0.111, 0.5482], ["C", "1a", 0.0088, 0.9058, 0.5393], ["C", "1a", -0.0009, 0.4847, 0.9053], ["C", "1a", 0.0493, 0.484, 0.7933], ["C", "1a", 0.0688, 0.0053, 0.8884], ["C", "1a", 0.1788, 0.9409, 0.0596], ["C", "1a", 0.1872, 0.4288, 0.9604], ["C", "1a", 0.29, 0.4262, 0.7378], ["C", "1a", 0.3136, 0.9491, 0.8382], ["C", "1a", 0.4244, 0.8835, 0.0106], ["C", "1a", 0.4273, 0.3726, 0.9032], ["C", "1a", 0.4495, 0.2191, 0.2334], ["C", "1a", 0.491, 0.8874, 0.8991], ["C", "1a", 0.4806, 0.3709, 0.7911], ["C", "1a", 0.519, 0.3981, 0.209], ["C", "1a", 0.6124, 0.4501, 0.303], ["C", "1a", 0.6602, 0.6363, 0.2744], ["C", "1a", 0.776, 0.6937, 0.516], ["C", "1a", 0.7929, 0.8947, 0.4974], ["H", "1a", 0.0542, 0.9033, 0.6847], ["H", "1a", 0.1777, 0.828, 0.4812], ["H", "1a", 0.1696, 0.0398, 0.2104], ["H", "1a", 0.1451, 0.4294, 0.0476], ["H", "1a", 0.1897, 0.804, 0.2018], ["H", "1a", 0.1749, 0.5079, 0.2029], ["H", "1a", 0.1926, 0.4766, 0.5905], ["H", "1a", 0.2826, 0.5251, 0.3965], ["H", "1a", 0.3685, 0.9549, 0.7516], ["H", "1a", 0.4403, 0.2867, 0.5868], ["H", "1a", 0.4526, 0.5112, 0.5928], ["H", "1a", 0.4741, -0.0436, 0.5854], ["H", "1a", 0.5609, 0.8354, 0.0593], ["H", "1a", 0.5376, 0.9084, 0.2972], ["H", "1a", 0.575, 0.3291, 0.9457], ["H", "1a", 0.6655, 0.3693, 0.136], ["H", "1a", 0.6674, 0.3263, 0.7454], ["H", "1a", 0.6817, 0.8434, 0.8593], ["H", "1a", 0.7866, 0.3408, 0.3067], ["H", "1a", 0.8227, 0.919, 0.4107], ["H", "1a", 0.8096, 0.0411, 0.0402], ["H", "1a", 0.8116, 0.5298, 0.9497], ["H", "1a", 0.904, 0.5287, 0.7494], ["H", "1a", 0.9227, 0.9829, 0.2034], ["H", "1a", 0.9549, 0.3486, 0.4725], ["H", "1a", 0.9298, 0.0567, 0.8414], ["O", "1a", 0.007, 0.8234, 0.6412], ["O", "1a", 0.0412, 0.1698, 0.6291], ["O", "1a", 0.2364, 0.2332, 0.2326], ["O", "1a", 0.3145, 0.5524, 0.1934], ["O", "1a", 0.4509, 0.458, 0.4017], ["O", "1a", 0.4949, 0.7895, 0.3272], ["O", "1a", 0.5726, 0.0325, 0.5514], ["O", "1a", 0.5856, 0.6853, 0.5759], ["O", "1a", 0.6145, 0.0695, 0.2521], ["O", "1a", 0.8328, 0.6407, 0.2035], ["O", "1a", 0.9571, 0.2103, 0.4639], ["O", "1a", 0.959, 0.5539, 0.4702], ["N", "1a", 0.1107, 0.9407, 0.1766], ["N", "1a", 0.3472, 0.4243, 0.6203]], "relaxed_in": "r²SCAN+rVV10", "starting_structure": "a measured one from the Crystallography Open Database"}, "values": {"filled_shells": {"C 2p": {"electrons_per_atom": 2.6, "centre_eV": -4.65, "lower_mark_eV": -9.1, "upper_mark_eV": -0.6}, "H 1s": {"electrons_per_atom": 0.6, "centre_eV": -5.98, "lower_mark_eV": -9.6, "upper_mark_eV": -2.4}, "O 2p": {"electrons_per_atom": 4.7, "centre_eV": -3.46, "lower_mark_eV": -8.0, "upper_mark_eV": -0.7}, "N 2p": {"electrons_per_atom": 3.9, "centre_eV": -7.23, "lower_mark_eV": -9.3, "upper_mark_eV": -3.9}}, "shares_within_0.3_eV_of_the_valence_band_top_percent": {"C 2p": 61, "O 2p": 35, "H 1s": 1, "N 2p": 1, "the rest": 2}, "shares_within_0.3_eV_of_the_conduction_band_bottom_percent": {"C 2p": 87, "O 2p": 3, "H 1s": 3, "the rest": 8}, "shares_of_the_highest_filled_state_percent": {"C 2p": 94, "O 2p": 5, "the rest": 1}, "shares_of_the_lowest_empty_state_percent": {"C 2p": 88, "H 1s": 3, "O 2p": 1, "the rest": 8}}, "ground_state": {"method": "r²SCAN+rVV10", "program": "our DFT code", "energy_above_hull_meV_per_atom": 175, "magnetic_order": "none"}, "run_times": {"this_property": ["Our DFT code, r²SCAN+rVV10 single point with density of states (60 atoms, 60 k-points, 400-point k-mesh for the density of states): 4.9 min on 16 vCPUs (Intel Xeon)."]}}